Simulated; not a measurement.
{"formula": "TiO2", "space_group": "I4_1/amd", "property": "point defect", "of": {"defect": "interstitial Ag"}, "method": {"name": "HSE06 supercell at one k-point, with the atoms relaxed from where r²SCAN left them after a search in PBEsol, and corrected for its size, with r²SCAN's changes of energy in a larger supercell of 144 atoms", "program": "VASP 6.6.1, with our DFT code for the band gap and the permittivities, and pydefect 0.10.1 for the correction", "known_error": "Twelve levels of V to Ni in five semiconductors, none an oxide or halide, lay 0.2 eV too near the valence band on average and up to 0.75; those tests had no larger supercell, no relaxation in the hybrid and no 4d or 5d guest. This method failed a later check on impurities of many sorts, though it would have passed without the cases in Ge. It missed 11 of 52 measured levels, and we allowed at most a fifth. With each missed one put at a band edge, it was off by 17% of the gap on average, and a guess of mid-gap by 24%. That leaves out 54 more, which it hadn't settled or hadn't been run for. Of the 33 in hosts other than Ge it missed 2, and was off by 9%, against that guess's 24%."}, "notes": ["Charges from +3 to −1 were calculated, in a supercell of 72 atoms whose images lie 9.6 Å apart. There, at one mean-value k-point, away from Γ, VASP relaxed 14 defect structures with PBEsol, and then, with r²SCAN, the best at each charge that the defect held. A relaxation stops, often at its first step in the second functional, once it is predicted to gain under 4 meV more in the first or 8 meV in the second, and that gain is counted. One that runs out of steps may have up to 50 meV left. The size correction (after Kumagai and Oba) uses a static permittivity of 27 to 57 by axis.", "Where Ag has a partly filled d or f shell, its levels are less sure, since its starting structures and spins come from semilocal functionals, and a hybrid too can misplace such a shell.", "No charge more positive than +3 was calculated, though it may reach one, so a level may be missing. Each charge's spin was chosen at a k-point that splits degenerate levels, and in PBEsol unless another came close there, so a higher one may be the true one. Only its likeliest places were calculated, so a lower one may have been missed. Only the nearest neighbours are listed, so longer bonds may be left out.", "In such a compound of Ti, HSE06's gap may be too wide as well as too narrow, and the levels' depths err with it.", "The remaining notes are on the crystal's structure and ground state.", "The gap in r²SCAN is typically 20 to 30% too narrow, by our tests."], "caution": "Some of these results are doubtful; see the notes after them.", "values": {"host_band_gap_eV": 3.67, "stable_charges": [3, 2, 1, 0], "further_charges_may_be_stable": true, "transition_levels": [{"charges": "+3/+2", "above_valence_band_eV": 1.69, "below_conduction_band_eV": 1.98}, {"charges": "+2/+1", "above_valence_band_eV": 1.96, "below_conduction_band_eV": 1.71}, {"charges": "+1/0", "above_valence_band_eV": null, "below_conduction_band_eV": null}], "capture_of_a_carrier": {"charge_before": 1, "captures": "hole", "zero_phonon_line_eV": 1.96, "relaxation_energy_eV": 0.98, "mean_phonon_energy_meV": 64, "huang_rhys_factor": 15.3, "classical_barrier_to_nonradiative_capture_eV": 0.25, "emission_peak_if_radiative_eV": 0.99, "emission_width_at_300_K_eV": 0.64}}, "structure": {"origin_choice": 2, "cell": {"a": 3.778, "c": 9.583}, "sites": [["Ti", "4a", 0, 0.75, 0.125], ["O", "8e", 0, 0.25, 0.0823]], "relaxed_in": "r²SCAN", "starting_structure": "a measured one from the Crystallography Open Database"}, "ground_state": {"method": "r²SCAN", "program": "our DFT code", "energy_above_hull_meV_per_atom": 0, "magnetic_order": "none"}, "notes_on_the_results": {"notes": ["VASP then relaxed the perfect cell and three of the defect's structures in HSE06, on the same lattice. The perfect cell's atoms moved by up to 0.01 Å, which gained 0.03 eV, and the defect's structures were given the same moves beforehand. The valence-band top is the perfect cell's highest level, moved by r²SCAN's step from its k-point to the true top. The gap of 3.67 eV is HSE06's by our DFT code on r²SCAN's structure, plus the 0.03 eV by which relaxing widened it at the cell's k-point.", "With r²SCAN, VASP also relaxed the states that are stable or nearly so in a larger supercell, of 144 atoms whose images lie 12.2 Å apart, and corrected them likewise. That changed their energies by +0.01 eV at +3, 0.00 eV at +2 and −0.03 eV at +1. HSE06 wasn't run in that cell, and its energies at those charges are given the same changes.", "As the Fermi level rises through the gap, the defect's charge goes from +3 to +2, then +1, then 0. (+3/+2) lies 1.69 eV above the valence-band top and 1.98 eV below the conduction-band bottom. (+2/+1) lies 1.96 eV above the valence-band top and 1.71 eV below the conduction-band bottom. (+1/0) isn't settled: at a charge of 0, its electron might trap itself in so polar a crystal, and no distortion that would trap it was calculated. It isn't known whether the defect can turn negative.", "Counting from the valence-band top, the study from r²SCAN's energies, in HSE06's gap of 3.64 eV on r²SCAN's structure, has (+3/+2) at 1.68 eV; (+2/+1) at 1.95 eV; (+1/0) not settled.", "At a charge of +1, it has 4 O at 2.19 Å. At a charge of +2, with one unpaired electron and 41% of the atoms' spin on one Ag, it has 4 O at 2.07 Å. At a charge of +3, it has 4 O at 1.95 Å.", "The defect's own relaxation in HSE06 gained 0.03 eV at +3, 0.02 eV at +2 and 0.01 eV at +1.", "At a charge of +1 the defect can capture a hole from the valence-band top, which frees 1.96 eV. The atoms then move, by 1.4 amu^½ Å in mass-weighted distance, and give 0.98 eV to phonons, so the emission peaks at 0.99 eV. Of that relaxation, 0.32 eV is the correction for the cell's size, mostly for the ions' polarisation beyond it. The motion and its forces are only those within the cell. By the forces that set off that motion, the phonons' mean energy is 64 meV, and so the Huang–Rhys factor is 15. That makes the band 0.59 eV wide at half its height in the cold, and 0.64 eV at 300 K. The two states' parabolas cross 0.25 eV up, which is the classical barrier to capture without light. Any error in HSE06's gap passes into these energies. Stiff modes rule the phonons' mean energy, so the Huang–Rhys factor is a lower bound. This isn't the light of a transition within Ag's own d or f shells, which wasn't calculated. In our one test, HSE06 put the emission of C in GaN 0.6 eV too low.", "The functionals r²SCAN, HSE06 and DD-RSH-CAM agree that this defect can turn positive (a donor level), and that it is stable at a charge of +3, +2, +1 and 0. A level counts here however deep it is, and needn't dope the crystal. Further charges may be stable in each. Of the levels that can be compared, (+3/+2) differs most: r²SCAN, HSE06 and DD-RSH-CAM put it 46%, 46% and 41% of the way up their gaps, and differ by 5% of the gap. Levels that aren't settled in r²SCAN, HSE06 or DD-RSH-CAM are left out of this comparison, and the functionals may differ more on those. These results aren't independent: each hybrid starts from r²SCAN's structures and spins and tries no other charge, and r²SCAN takes HSE06's band edges.", "Across a series of dopants between the atoms in this crystal, r²SCAN, HSE06 and DD-RSH-CAM mostly agree on the trend of the levels that all three give as values. Among 14 dopants, 55 pairs of those levels have the same charges and lie at least 5% of the gap apart in some functional, and all three put 48 of these pairs in the same order. That leaves out any level that one of them doesn't settle, on which they may agree less. On whether a dopant can turn positive, negative, both or neither anywhere in the gap, they agree for 9 of the 9 whose stable charges all three give."]}, "run_times": {"this_property": ["Our DFT code, r²SCAN single point (6 atoms, 147 k-points): 3 s on 4 vCPUs (AMD EPYC).", "Our DFT code, HSE06 single point with band energies (6 atoms, 147 k-points, bands at 5 k-points): 23 s on 16 vCPUs (AMD EPYC).", "Our DFT code, r²SCAN single point with band energies (6 atoms, 243 k-points, bands at 4 k-points): 7 s on 4 vCPUs (AMD EPYC).", "Our DFT code, r²SCAN DFPT Γ-point phonons, permittivity and Born charges with their ground state (6 atoms, 200 k-points, further k-points of its own for the field's response): 23 s on 4 vCPUs (Intel Xeon).", "pydefect, finite-size charge corrections, 24 runs: 2 to 3 s each on 4 vCPUs (AMD EPYC), summing to 56 s.", "Its runs, timed or not, include those on the perfect crystal, and the semilocal search for the defect's structures."]}}